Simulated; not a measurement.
{"formula": "Zr2Ni2Ga", "space_group": "P4/mbm", "property": "orbital make-up of the electronic states", "method": {"name": "r²SCAN, with Löwdin's projections of the states", "program": "our DFT code", "known_error": "In our tests on 61 crystals, our DFT code and VASP agreed within 0.05 eV on a centre and 1 point on a share nine times in ten, but another choice of orbitals often changes a share by 10 to 60% of itself, and typically moves a centre by 0.1 eV, or by 0.3 for an early metal's d and 0.7 for a metal's p."}, "notes": ["Our DFT code projects the states on free atoms' orbitals, made orthogonal by Löwdin's method, and our own script averages over energy, so counts and shares are approximate.", "A shell's centre is the mean energy of the middle 80% of its filled states, over all its element's atoms, and its marks are the means around their 10% and 90% points. Its count includes its share of the bonds, so a formally empty shell has one too.", "Energies are from the Fermi level, and states are counted down to −12 eV, or −17 for Zr 4d, Ga 4s and Ga 4p. A shell may have gaps between its marks, so its centre is a mean and needn't be a level. Weight in a distant band can pull a mark far out, and the centre too.", "Densities of states are of both spins, and are converged to about 5%, except beside narrow peaks and in dips. Those at the Fermi level are averaged over about 0.1 eV, so beside a steep edge they take in its tail.", "The rest of the states lies in shells that aren't named, such as most elements' outer s, or in no orbital, as between the atoms. Most metals' empty p shells aren't projected on, so their neighbours' counts and shares take in part of that weight."], "values": {"filled_shells": {"Zr 4d": {"electrons_per_atom": 3.1, "centre_eV": -2.42, "lower_mark_eV": -4.8, "upper_mark_eV": -0.4}, "Ni 3d": {"electrons_per_atom": 8.8, "centre_eV": -2.32, "lower_mark_eV": -3.4, "upper_mark_eV": -1.2}, "Ga 4s": {"electrons_per_atom": 1.2, "centre_eV": -6.79, "lower_mark_eV": -8.2, "upper_mark_eV": -3.1}, "Ga 4p": {"electrons_per_atom": 2.5, "centre_eV": -2.72, "lower_mark_eV": -5.4, "upper_mark_eV": -0.5}}, "states_at_the_fermi_level_per_eV_per_atom": 0.58, "mean_states_per_eV_per_atom_in_ranges_from_the_fermi_level": {"−1.5 to 0 eV": 0.84, "−0.3 to 0 eV": 0.76, "0 to 0.3 eV": 0.49, "0 to 1.5 eV": 0.6}, "shares_at_the_fermi_level_percent": {"Zr 4d": 50, "Ni 3d": 23, "Ga 4p": 12, "Ga 4s": 1, "the rest": 15}, "states_at_the_fermi_level_per_eV_per_atom_of_its_element": {"Zr 4d": 0.72, "Ni 3d": 0.33, "Ga 4s": 0.02, "Ga 4p": 0.35}}, "structure": {"cell": {"a": 6.961, "c": 3.312}, "sites": [["Zr", "4g", 0.1747, 0.6747, 0], ["Ni", "4h", 0.3744, 0.8744, 0.5], ["Ga", "2b", 0, 0, 0.5]], "relaxed_in": "r²SCAN", "starting_structure": "a calculated one from the Open Quantum Materials Database"}, "ground_state": {"method": "r²SCAN", "program": "our DFT code", "energy_above_hull_meV_per_atom": 25, "magnetic_order": "none"}, "notes_on_the_results": {"notes": ["Within 1.5 eV of the Fermi level the density of states, per eV and atom and averaged over about 0.1 eV, is highest (1.29) at −1.45 eV. Within 1.5 eV of the Fermi level it is lowest (0.43) at +0.75 eV."]}, "run_times": {"this_property": ["Our DFT code, r²SCAN single point with density of states (10 atoms, 275 k-points, 2,000-point k-mesh for the density of states): 17 s on 16 vCPUs (AMD EPYC)."]}}